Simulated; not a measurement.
{"formula": "NbBr5", "space_group": "P-1", "property": "phonon spectrum", "method": {"name": "harmonic phonons by finite displacements in r²SCAN+rVV10", "program": "The DFT code for the forces and phonopy 4.13 for the interpolation, with our own scripts for the force constants and sums", "known_error": "In our tests of r²SCAN on insulators without moments, the highest optical frequency at Γ, without any longitudinal shift, was typically 1.3% from the measured one (91 crystals) and the entropy at 298 K 1.2% (62), with nine in ten within about 6 and 4%, but one soft polar mode was 30% too low."}, "notes": ["The force constants are from frozen waves at 8 distinct wavevectors, on a superlattice that is at least 12 Å across.", "The LO–TO splitting is from Born charges and ε∞ found by perturbation theory with r²SCAN.", "The optical frequencies at Γ are without the shift of the longitudinal modes.", "The sums over the modes are given whether or not the crystal survives to each temperature, and leave out anharmonicity and thermal expansion.", "The low modes, which move whole molecules or free atoms against one another, weren't tested against measurement.", "An instability between the calculated wavevectors could be missed, as could a weak one to a uniform strain.", "The Debye temperature is that of a Debye spectrum with the same mean frequency, and can lie far from the usual one, which rests on the sound waves.", "Wavevectors q are in the reciprocal axes of the conventional cell."], "caution": "Some of these results are doubtful; see the notes after them.", "structure": {"cell": {"a": 6.485, "b": 7.067, "c": 9.614, "alpha": 108.93, "beta": 90.89, "gamma": 116.15}, "sites": [["Nb", "2i", 0.1073, 0.2225, 0.2236], ["Br", "2i", 0.0763, 0.8139, 0.5621], ["Br", "2i", 0.1236, 0.6156, 0.8516], ["Br", "2i", 0.2479, 0.1873, 0.9547], ["Br", "2i", 0.3105, 0.0051, 0.2484], ["Br", "2i", 0.4559, 0.5861, 0.3348]], "relaxed_in": "r²SCAN+rVV10", "starting_structure": "a measured one from the Crystallography Open Database"}, "values": {"has_imaginary_modes": false, "highest_frequency_cm-1": 316, "optical_frequencies_at_gamma_cm-1": [35, 41, 47, 47, 52, 52, 56, 68, 71, 74, 79, 86, 91, 96, 104, 108, 114, 117, 121, 125, 130, 142, 146, 156, 161, 219, 219, 254, 258, 265, 267, 286, 288], "highest_longitudinal_frequency_at_gamma_cm-1": 315, "frequencies_at_zone_boundary_cm-1": {"q = (0, 0, 1/2)": [21, 22, 24, 26, 35, 45, 50, 53, 56, 59, 66, 71, 73, 77, 85, 89, 95, 106, 111, 113, 118, 121, 124, 130, 142, 146, 161, 165, 220, 222, 257, 264, 269, 280, 286, 292], "q = (0, 1/2, 1/2)": [23, 24, 35, 36, 41, 46, 48, 49, 54, 61, 70, 72, 76, 79, 85, 88, 98, 101, 108, 113, 117, 121, 121, 128, 145, 146, 155, 160, 218, 218, 253, 264, 267, 277, 282, 316], "q = (1/2, 0, 0)": [25, 31, 36, 41, 43, 45, 50, 50, 54, 55, 67, 68, 75, 76, 85, 93, 96, 101, 104, 116, 116, 121, 122, 129, 145, 147, 152, 163, 218, 220, 254, 266, 271, 279, 282, 308], "q = (1/2, 1/2, 0)": [27, 35, 38, 41, 42, 42, 45, 54, 54, 58, 69, 70, 74, 76, 87, 90, 100, 103, 106, 114, 115, 118, 123, 128, 142, 147, 150, 166, 217, 221, 259, 270, 278, 279, 283, 303], "q = (0, 1/2, 0)": [29, 30, 36, 40, 42, 42, 49, 52, 54, 59, 68, 73, 74, 78, 87, 89, 100, 102, 106, 114, 116, 119, 122, 128, 145, 146, 157, 160, 217, 220, 258, 260, 276, 284, 289, 300], "q = (1/2, 1/2, 1/2)": [29, 34, 38, 38, 38, 44, 49, 52, 57, 60, 68, 69, 73, 78, 84, 90, 100, 103, 107, 112, 117, 117, 123, 128, 142, 147, 152, 166, 218, 221, 263, 264, 271, 285, 289, 299], "q = (1/2, 0, 1/2)": [31, 31, 32, 40, 45, 46, 48, 49, 55, 59, 65, 68, 74, 78, 83, 90, 96, 102, 106, 114, 118, 120, 121, 129, 146, 147, 153, 162, 218, 220, 258, 263, 274, 275, 285, 307]}, "dispersion_cm-1": {"(ζ, 0, 0)": {"ζ = 0": [0, 0, 0, 35, 41, 47, 47, 52, 52, 56, 68, 72, 74, 79, 86, 91, 97, 105, 108, 115, 117, 121, 125, 130, 144, 146, 156, 161, 219, 220, 254, 258, 267, 276, 286, 312], "ζ = 1/4*": [14, 16, 29, 38, 40, 44, 49, 52, 54, 56, 68, 69, 75, 78, 85, 92, 96, 103, 106, 115, 117, 121, 123, 130, 145, 147, 154, 162, 218, 220, 253, 263, 273, 274, 282, 310], "ζ = 1/2": [25, 31, 36, 41, 43, 45, 50, 50, 54, 55, 67, 68, 75, 76, 85, 93, 96, 101, 104, 116, 116, 121, 122, 129, 145, 147, 152, 163, 218, 220, 254, 266, 271, 279, 282, 308]}, "(0, ζ, 0)": {"ζ = 0": [0, 0, 0, 35, 41, 47, 47, 52, 52, 56, 68, 73, 74, 79, 86, 91, 97, 106, 108, 114, 117, 121, 125, 130, 143, 146, 159, 161, 219, 221, 258, 258, 267, 269, 286, 309], "ζ = 1/4*": [9, 23, 30, 37, 40, 43, 50, 53, 54, 56, 69, 73, 76, 77, 86, 90, 98, 104, 108, 114, 117, 119, 124, 129, 144, 146, 158, 161, 218, 221, 258, 259, 274, 278, 282, 305], "ζ = 1/2": [29, 30, 36, 40, 42, 42, 49, 52, 54, 59, 68, 73, 74, 78, 87, 89, 100, 102, 106, 114, 116, 119, 122, 128, 145, 146, 157, 160, 217, 220, 258, 260, 276, 284, 289, 300]}, "(0, 0, ζ)": {"ζ = 0": [0, 0, 0, 35, 41, 47, 47, 52, 52, 56, 68, 74, 74, 79, 86, 91, 96, 107, 109, 114, 117, 121, 125, 130, 142, 146, 161, 164, 219, 222, 258, 264, 267, 279, 286, 295], "ζ = 1/4*": [11, 13, 22, 31, 35, 45, 50, 53, 54, 57, 68, 72, 75, 78, 85, 90, 96, 107, 109, 114, 118, 121, 125, 130, 142, 146, 161, 165, 219, 222, 257, 263, 268, 280, 286, 294], "ζ = 1/2": [21, 22, 24, 26, 35, 45, 50, 53, 56, 59, 66, 71, 73, 77, 85, 89, 95, 106, 111, 113, 118, 121, 124, 130, 142, 146, 161, 165, 220, 222, 257, 264, 269, 280, 286, 292]}}, "density_of_states": {"bin_width_cm-1": 20, "percent_of_modes": [1, 10, 16, 11, 8, 12, 7, 8, 3, 0, 4, 2, 3, 7, 5, 2]}, "mean_frequency_cm-1": 125, "mean_frequency_by_element_cm-1": {"Nb": 186, "Br": 113}, "debye_temperature_of_the_mean_frequency_K": 240, "widest_gap_cm-1": 50, "branch_groups": [{"branches": 24, "range_cm-1": [0, 130], "kinetic_energy_percent": {"Br": 89, "Nb": 11}}, {"branches": 4, "range_cm-1": [142, 166], "kinetic_energy_percent": {"Br": 94}}, {"branches": 2, "range_cm-1": [216, 223], "kinetic_energy_percent": {"Br": 93}}, {"branches": 6, "range_cm-1": [252, 316], "kinetic_energy_percent": {"Nb": 52, "Br": 48}}], "zero_point_energy_meV_per_atom": 23.3, "vibrational_free_energy_meV_per_atom": {"50 K": 21, "100 K": 14, "200 K": -15, "298 K": -56, "600 K": -223, "1000 K": -504}, "vibrational_entropy_J_per_K_mol_atoms": {"50 K": 9.3, "100 K": 20.1, "200 K": 34.6, "298 K": 44.0, "600 K": 61.0, "1000 K": 73.7}, "isochoric_heat_capacity_J_per_K_mol_atoms": {"50 K": 12.2, "100 K": 18.7, "200 K": 22.8, "298 K": 23.9, "600 K": 24.7, "1000 K": 24.8}, "isochoric_specific_heat_at_298_K_J_per_g_K": 0.291, "mean_on_site_force_constant_N_per_m": {"Nb": 247, "Br": 85}, "rms_displacement_along_one_axis_at_298_K_Å": null, "rms_displacement_along_one_axis_at_0_K_Å": null, "rms_displacement_by_axis_at_298_K_Å": null}, "measured": ["Measured on NbBr5 (phase not stated): heat capacity 147.9 J/(mol K) (298 K).", "Measured on NbBr5 (phase not stated): heat capacity 147.9 J/(mol K), or 24.65 J/(K·mol of atoms) (298 K).", "Measured on NbBr5 (phase not stated): standard entropy 258.8 J/(mol K) (298 K).", "Measured on NbBr5 (phase not stated): standard entropy 259 J/(mol K)."], "ground_state": {"method": "r²SCAN+rVV10", "program": "dft", "energy_above_hull_meV_per_atom": 0, "magnetic_order": "none"}, "notes_on_the_results": {"notes": ["No mode is imaginary at the wavevectors that were calculated. Between them the interpolation dips to 6i cm⁻¹ in a few modes, which is probably its own error.", "The zone's boundary is listed only where a wave doubles the cell. The softest mode there has 81% of its kinetic energy on Br and 19% on Nb.", "The displacements are unsettled and may be far off, and the sums at 50 to 200 K are less sure than the rest, since they rest on the longest waves, which the interpolation makes too soft.", "The dispersion's lines are in the reciprocal axes of the conventional cell, and run from Γ up to the wave that doubles the primitive cell. A point with * is interpolated, which is least sure for the lowest branches, and can make a real mode imaginary. At ζ = 0 the longitudinal modes have their shift for that direction. Here the interpolation may well make the lowest modes too soft.", "The remaining notes are on the crystal's structure and ground state.", "In our tests on crystals of molecules, so narrow a gap in r²SCAN+rVV10 was typically 25 to 40% narrower than HSE06's."]}, "run_times": {"this_property": ["r²SCAN+rVV10 single point, 163 runs: from 7 s (12 atoms, 96 k-points) to 57 s (24 atoms, 48 k-points) on 16 vCPUs, summing to 47 min.", "r²SCAN DFPT permittivity and Born charges with their ground state (12 atoms, 48 k-points, further k-points of its own for the field's response): 23 s on 16 vCPUs (AMD EPYC).", "phonopy, phonon spectrum and thermal properties from given force constants (12 atoms): 4 s on 4 vCPUs (AMD EPYC).", "phonopy, phonon density of states from given force constants (12 atoms): 3 s on 4 vCPUs (AMD EPYC).", "phonopy, phonon dispersion from given force constants (12 atoms): 2 s on 4 vCPUs (AMD EPYC).", "Together these used 13 vCPU-hours."]}}